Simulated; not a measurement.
{"formula": "Sc3Nb2C4", "space_group": "C2/m", "property": "electric field gradients and quadrupole couplings", "method": {"name": "r²SCAN", "program": "dft", "known_error": "In our tests on 74 crystals, 83 quadrupole couplings of various elements lay typically 10% from the measured ones, and within 25% four times in five, though small ones can be far off."}, "notes": ["The gradients are for atoms at rest. Vzz is the tensor's principal value of largest size. A coupling is the size of eQVzz/h, for the isotope's tabulated quadrupole moment Q (Stone, IAEA, INDC(NDS)-0833, 2021). A site's number counts its element's sites in the structure's order."], "values": {"sites": {"Sc1": {"Vzz_1e21_V_per_m2": -0.71, "asymmetry": 0.35, "isotope": "45Sc", "quadrupole_coupling_size_MHz": 3.79, "highest_NQR_line_MHz": 0.803}, "Sc2": {"Vzz_1e21_V_per_m2": 3.09, "asymmetry": 0.15, "isotope": "45Sc", "quadrupole_coupling_size_MHz": 16.4, "highest_NQR_line_MHz": 3.51}, "Nb": {"Vzz_1e21_V_per_m2": -16.9, "asymmetry": 0.51, "Vzz_axis": "towards a neighbouring C", "isotope": "93Nb", "quadrupole_coupling_size_MHz": 130, "highest_NQR_line_MHz": 21.3}, "C1": {"Vzz_1e21_V_per_m2": 0.57, "asymmetry": 0.06}, "C2": {"Vzz_1e21_V_per_m2": -1.05, "asymmetry": 0.67}}}, "structure": {"cell": {"a": 10.812, "b": 3.289, "c": 8.018, "beta": 120.92}, "sites": [["Sc", "2a", 0, 0, 0], ["Sc", "4i", 0.1965, 0, 0.8039], ["Nb", "4i", 0.3915, 0, 0.62], ["C", "4i", 0.1995, 0, 0.3131], ["C", "4i", 0.4083, 0, 0.118]], "relaxed_in": "r²SCAN", "starting_structure": "a calculated one from the Alexandria database"}, "ground_state": {"method": "r²SCAN", "program": "dft", "energy_above_hull_meV_per_atom": 83, "magnetic_order": "none"}, "notes_on_the_results": {"notes": ["By Löwdin's projections, Nb's d orbitals hold 3.93 electrons, and dxy + dx²−y² − (dxz + dyz)/2 − dz² is −0.05, with z along the axis of Vzz. These counts move charge from anions to cations, so they compare only between sites with like neighbours, and to about 0.03 electron. A positive imbalance makes Vzz more positive, but uneven p orbitals, which aren't counted, often outweigh it.", "At Sc1, Sc2, C1 and C2, a coarser mesh of k-points may change the gradient by up to a quarter, or by 0.04 × 10²¹ V/m² where it is small."]}, "run_times": {"this_property": ["r²SCAN single point with electric field gradients, 2 runs (9 atoms): 9 s (1,600 k-points) and 33 s (3,267 k-points) on 16 vCPUs.", "r²SCAN single point (9 atoms, 800 k-points): 15 s on 16 vCPUs (AMD EPYC).", "Together these used 15 vCPU-minutes."]}}